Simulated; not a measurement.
{"formula": "BaTi6O12", "space_group": "P-1", "property": "orbital make-up of the electronic states", "method": {"name": "r²SCAN+U (U = 1.4 eV on Ti), with Löwdin's projections of the states", "program": "our DFT code", "known_error": "In our tests on eleven compounds of Cr to Ni, VASP's U, which acts on other orbitals than our DFT code's, gave the d states 1 to 9 points more of the valence edge, in one made the lowest empty state another band's, and moved the d states' centre up by up to 0.4 eV and the anion's p down by up to 0.6 in the five where those were compared, while another choice of orbitals often changes a share by 10 to 60% of itself."}, "notes": ["Our DFT code projects the states on free atoms' orbitals, made orthogonal by Löwdin's method, and our own script averages over energy, so counts and shares are approximate.", "A shell's centre is the mean energy of the middle 80% of its filled states, over all its element's atoms, and its marks are the means around their 10% and 90% points. Its count includes its share of the bonds, so a formally empty shell has one too.", "What a shell has below the lowest energy that is counted, as in the 2s bands of N, O and F, is left out, so its count can be short.", "Energies are from the valence-band top, and states are counted down to −12 eV, or −17 for Ba 5p. A shell may have gaps between its marks, so its centre is a mean and needn't be a level. Weight in a distant band can pull a mark far out, and the centre too.", "The U lowers the filled states of the shell that it acts on and raises the empty ones, so these figures depend on its size.", "The shares of the highest filled and the lowest empty state are means over any states that are degenerate with them. Those within 0.3 eV can differ, since a flatter band nearby can outweigh that state.", "The rest of the states lies in shells that aren't named, such as most elements' outer s, or in no orbital, as between the atoms. Most metals' empty p shells aren't projected on, so their neighbours' counts and shares take in part of that weight.", "The empty d shell of Ba is projected on for the shares, and not for the counts.", "The d shell of Ba is wide enough to take in part of the neighbours' states, so its weight in the filled states can be too high.", "These states are calculated without spin–orbit coupling, which would split Ba 5p.", "The remaining notes are on the crystal's structure and ground state.", "r²SCAN+U can choose the wrong magnetic order, or give one to a crystal that really has none.", "A U can give moments to a compound with one d electron that really has none, as it does the metal SrVO₃, and VO₂, whose ions really pair.", "With a U, an order of the d orbitals can distort a crystal far more than it really does."], "caution": "The crystal's structure or ground state is in some doubt; see the notes after the results.", "structure": {"cell": {"a": 8.413, "b": 8.425, "c": 8.506, "alpha": 105.2, "beta": 107.41, "gamma": 115.56}, "sites": [["Ba", "2i", 0.2241, 0.2256, 0.0065], ["Ti", "2i", 0.0127, 0.5033, 0.1868], ["Ti", "2i", 0.1706, 0.9872, 0.4791], ["Ti", "2i", 0.1743, 0.3555, 0.5221], ["Ti", "2i", 0.3121, 0.8286, 0.8148], ["Ti", "2i", 0.3437, 0.8327, 0.1797], ["Ti", "2i", 0.4998, 0.6892, 0.5195], ["O", "2i", 0.127, 0.8254, 0.615], ["O", "2i", 0.1341, 0.1749, 0.6417], ["O", "2i", 0.1554, 0.8009, 0.2781], ["O", "2i", 0.1584, 0.8101, 0.9493], ["O", "2i", 0.1831, 0.5469, 0.7104], ["O", "2i", 0.1863, 0.1501, 0.3503], ["O", "2i", 0.189, 0.5467, 0.0515], ["O", "2i", 0.199, 0.4956, 0.3758], ["O", "2i", 0.4555, 0.1434, 0.6174], ["O", "2i", 0.464, 0.4985, 0.6431], ["O", "2i", 0.4857, 0.1269, 0.946], ["O", "2i", 0.4894, 0.1269, 0.2774]], "relaxed_in": "r²SCAN+U (U = 1.4 eV on Ti)", "starting_structure": "a calculated one from the Materials Project"}, "values": {"filled_shells": {"Ba 5p": {"electrons_per_atom": 5.9, "centre_eV": -13.62, "lower_mark_eV": -13.9, "upper_mark_eV": -13.5}, "Ti 3d": {"electrons_per_atom": 1.9, "centre_eV": -5.22, "lower_mark_eV": -6.9, "upper_mark_eV": -0.8}, "O 2p": {"electrons_per_atom": 5.0, "centre_eV": -4.96, "lower_mark_eV": -6.7, "upper_mark_eV": -3.4}}, "shares_within_0.3_eV_of_the_valence_band_top_percent": {"Ti 3d": 84, "O 2p": 13, "the rest": 2}, "shares_within_0.3_eV_of_the_conduction_band_bottom_percent": {"Ti 3d": 88, "O 2p": 9, "Ba 5d": 1, "the rest": 2}, "shares_of_the_highest_filled_state_percent": {"Ti 3d": 82, "O 2p": 16, "the rest": 2}, "shares_of_the_lowest_empty_state_percent": {"Ti 3d": 90, "O 2p": 7, "Ba 5d": 1, "the rest": 2}, "other_spins_edge_below_the_valence_band_top_eV": 2.79, "other_spins_edge_above_the_conduction_band_bottom_eV": 0.09, "top_and_bottom_have_opposite_spins": false}, "ground_state": {"method": "r²SCAN+U", "program": "our DFT code", "energy_above_hull_meV_per_atom": 0, "magnetic_order": "ferromagnetic"}, "notes_on_the_results": {"notes": ["The highest energy at which Ba 5p holds most of the states is −13.51 eV, and the next band begins 5.95 eV above that.", "The remaining notes are on the crystal's structure and ground state.", "The crystal's relaxation began in space group I4/m with 38 atoms in the primitive cell, and didn't keep that symmetry.", "The electrons with a U may settle in several states, and this is the lowest that a search found in this cell."]}, "run_times": {"this_property": ["Our DFT code, r²SCAN+U single point with density of states, 2 runs (38 atoms, 100 k-points, 576-point k-mesh for the density of states, spin-polarised): 9.6 to 9.7 min each on 16 vCPUs (AMD EPYC).", "Of these, the runs added for the analysis of the shells (methods run: r²SCAN+U) used 2.6 vCPU-hours.", "Of these, the runs added for the analysis of the band edges (methods run: r²SCAN+U) used 2.6 vCPU-hours.", "A calculation may also rest on runs that weren't added for it."]}}